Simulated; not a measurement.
{"formula": "ScTaO4", "space_group": "P2/c", "property": "surface energy and band edges", "of": {"face": "(0 0 1)", "termination": "O, with O at 0.15 Å and ScTa at 0.95 Å beneath it as cut"}, "method": {"name": "r²SCAN on a slab, with HSE06 for the band edges that are marked so", "program": "dft", "known_error": "In our tests on ten faces, ionisation energies were on average 0.4 eV off in HSE06 and 0.8 in r²SCAN, and up to 1.1 and 1.7 too low (MgO), and seven faces' affinities 0.3 and 0.4 eV off on average, and up to 0.9 and 1.2; the surface energy is untested."}, "notes": ["The band edges are the crystal's own, and leave out the face's states in the gap.", "The cut breaks 7.3 Sc–O (2.10 Å) and 7.3 Ta–O (1.98 Å) bonds per nm², for the two new faces together.", "The slab is bare and stoichiometric. A learned potential (PET-OMat) chose its cut and starting positions, from which r²SCAN relaxed it, with its middle held. A reconstruction may have been missed.", "The values leave out spin–orbit coupling.", "The remaining notes are on the crystal's structure and ground state.", "In a wide-gap oxide of Ti, V, Nb, Ta, Mo or W, the gap in r²SCAN is typically 0 to 15% below the measured edge of absorption, by our tests."], "caution": "The crystal's structure or ground state is in some doubt; see the notes after the results.", "structure": {"cell": {"a": 4.807, "b": 5.69, "c": 5.11, "beta": 91.42}, "sites": [["Sc", "2e", 0, 0.1771, 0.25], ["Ta", "2f", 0.5, 0.6778, 0.25], ["O", "4g", 0.2358, 0.1159, 0.5944], ["O", "4g", 0.2824, 0.3932, 0.0646]], "relaxed_in": "r²SCAN", "starting_structure": "a calculated one from the Materials Project", "slab": {"atoms": 36, "thickness_A": 15.3, "surface_cell": {"a": 4.81, "b": 5.69, "gamma": 90.0}}}, "values": {"surface_energy_J_per_m2": 1.57, "ionisation_energy_eV": 7.47, "electron_affinity_eV": 2.81, "ionisation_energy_hse06_eV": 8.23, "electron_affinity_hse06_eV": 2.4, "gap_at_face_eV": 3.82, "filled_surface_states_above_valence_top_eV": 0.54, "empty_surface_states_below_conduction_bottom_eV": 0.3, "tensile_surface_stress_averaged_over_directions_N_per_m": 0.8, "outer_atoms_move_out_from_slab_middle_A": {"O": -0.12}}, "ground_state": {"method": "r²SCAN", "program": "dft", "energy_above_hull_meV_per_atom": 0, "magnetic_order": "none"}, "notes_on_the_results": {"notes": ["The remaining notes are on the crystal's structure and ground state.", "Learned potentials relaxed some other structures of this formula and put them higher, and DFT didn't calculate them, so one may still be lower."]}, "run_times": {"this_property": ["The learned potential PET-OMat, first guess at the structure, which DFT may not use (12 atoms): 17 s on 4 vCPUs (AMD EPYC).", "The learned potential PET-OMat, screening and relaxations of candidate slabs, 3 runs (at most 128 atoms): from 50 s (1 face) to 6.3 min (14 faces) on 16 vCPUs, summing to 8.8 min.", "r²SCAN relaxation in a fixed cell, 6 runs (cell with vacuum): from 24 s (24 atoms, 12 k-points, 4 steps) to 2.1 min (60 atoms, 12 k-points, 8 steps) on 16 vCPUs, summing to 6.2 min.", "r²SCAN single point, 7 runs: from 4 s (12 atoms, 100 k-points) to 17 s (36 atoms, 6 k-points, cell with vacuum) on 4 vCPUs (AMD EPYC), summing to 66 s.", "r²SCAN single point, 5 runs (cell with vacuum): from 6 s (24 atoms, 20 k-points) to 23 s (60 atoms, 15 k-points) on 16 vCPUs (AMD EPYC), summing to 56 s.", "r²SCAN single point with band energies, 3 runs (cell with vacuum): from 22 s (36 atoms, 20 k-points, bands at 38 k-points) to 1.9 min (60 atoms, 15 k-points, bands at 29 k-points) on 16 vCPUs, summing to 3.2 min.", "r²SCAN single point with band energies, 2 runs (12 atoms, bands at 1 k-point): 3 s (40 k-points) and 3 s (54 k-points) on 4 vCPUs (AMD EPYC).", "HSE06 single point with band energies (12 atoms, 40 k-points, bands at 9 k-points): 44 s on 16 vCPUs (Intel Xeon).", "HSE06 single point, 3 runs (cell with vacuum): from 90 s (24 atoms, 9 k-points) to 3.1 min (36 atoms, 6 k-points) on 16 vCPUs (AMD EPYC), summing to 6.3 min.", "Together these used 7.1 vCPU-hours.", "These runs were for 3 cuts of its faces together."]}}